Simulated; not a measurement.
{"formula": "C12H11N5O", "space_group": "P2_1", "property": "relaxed structure and formation energy", "method": {"name": "r²SCAN+rVV10", "program": "dft", "known_error": "On molecular and organic crystals with hydrogen in our tests, none with a Hubbard U, it put 14 formation energies 0.1 eV per atom below their measured enthalpies, and made volumes 5% too small, on average. Its competing phases and elements may have used any of our builds. Put on one zero, their energies agreed within 0.13 meV per atom in nine of ten, but about one magnetic run in fifty ended in another state."}, "notes": ["The hull is built from a list of measured and predicted phases of these elements, in the same method. Most of those were relaxed by a learned potential and then loosely by DFT, which in a few left the potential's cell as it was.", "The formation energy leaves out zero-point energy, which matters with so much hydrogen, and in our tests those of compounds rich in N–H bonds lay 0.06 to 0.19 eV per atom below their measured enthalpies.", "The cohesive energy is relative to free atoms, and not to free molecules.", "An organic compound can lie far above the hull and still keep, since its bonds change only over high barriers.", "The groups are judged by their atoms' distances, and leave out bonds to metals.", "A label such as C1 counts that element's sites, in the structure's order.", "The formation energy is relative to graphite, H₂ molecules, O₂ molecules and N₂ molecules.", "Our list of phases has no other structure of this formula, so none was compared.", "In a crystal of molecules, the gap in r²SCAN+rVV10 was typically 35 to 45% narrower than by G₀W₀ in our tests."], "values": {"formation_energy_eV_per_atom": 0.015, "energy_above_hull_meV_per_atom": 294, "cohesive_energy_eV_per_atom": 4.99, "band_gap_eV": 2.65, "gap_is_direct": false, "least_direct_gap_eV": 2.67, "density_g_per_cm3": 1.45, "volume_Å3_per_atom": 9.51, "magnetic_order": "none", "covalent_groups_of_non_metals_per_formula_unit": {"C12H11N5O": 1}, "dimensions_of_bonding": 0, "is_polar": true, "nearest_neighbours_Å": {"H–N": 1.01, "C–H": 1.08, "C–N": 1.16, "O–N": 1.38, "C–C": 1.39}, "neighbours": {"C1": "3 C (1 at 1.39, 1 at 1.40 and 1 at 1.49 Å)", "C2, C3, C6, C7 and C8": "1 H at 1.08 to 1.09 Å and 2 C at 1.39 to 1.40 Å (C–C–C 120°)", "C4": "2 H at 1.09 Å (110° apart), 1 O at 1.47 Å and 1 C at 1.49 Å (O–C–C 108°)", "C5": "1 N at 1.16 Å and 1 C at 1.41 Å (N–C–C 179°)", "C9 and C10": "1 N at 1.34 to 1.38 Å and 2 C at 1.39 to 1.46 Å", "C11": "2 N at 1.28 and 1.38 Å and 1 C at 1.46 Å", "C12": "1 H at 1.09 Å and 2 N at 1.29 and 1.36 Å (N–C–N 122°)", "H1, H2, H3, H4, H6, H7, H10 and H11": "1 C at 1.08 to 1.09 Å", "H5 and H9": "1 N at 1.01 to 1.02 Å, facing 1 N at 2.10 to 2.15 Å (N–H···N 155 to 160°)", "H8": "1 N at 1.02 Å, with 1 O to the side at 2.27 Å (N–H···O 108°)", "O": "1 N at 1.38 Å and 1 C at 1.47 Å (N–O–C 109°)", "N1": "1 C at 1.16 Å", "N2": "2 H at 1.01 and 1.02 Å (116° apart) and 1 C at 1.34 Å", "N3": "2 C at 1.29 and 1.38 Å (117° apart)", "N4": "2 C at 1.36 and 1.38 Å and 1 O at 1.38 Å", "N5": "1 H at 1.02 Å and 1 C at 1.28 Å"}, "lowest_mixture_of_other_formulas": [{"formula": "C", "share_of_atoms": 0.362}, {"formula": "NH3", "space_group": "P2_13", "share_of_atoms": 0.276, "formation_energy_eV_per_atom": -0.365, "structure_is_from": "the Materials Project"}, {"formula": "NH4CH2O2N", "space_group": "Ibam", "share_of_atoms": 0.19, "formation_energy_eV_per_atom": -0.731, "structure_is_from": "the Materials Project"}, {"formula": "C3H6N6", "space_group": "P2_1/c", "share_of_atoms": 0.172, "formation_energy_eV_per_atom": -0.23}], "energy_above_that_mixture_meV_per_atom": 294}, "structure": {"cell": {"a": 8.333, "b": 6.602, "c": 10.026, "beta": 91.38}, "sites": [["C", "2a", 0.0141, 0, 0.3076], ["C", "2a", 0.0614, 0.8046, 0.3444], ["C", "2a", 0.1054, 0.1653, 0.3512], ["C", "2a", 0.132, 0.5297, 0.7786], ["C", "2a", 0.1733, 0.0317, 0.0102], ["C", "2a", 0.1987, 0.7745, 0.4228], ["C", "2a", 0.243, 0.1354, 0.4298], ["C", "2a", 0.2899, 0.94, 0.4654], ["C", "2a", 0.317, 0.0163, 0.0874], ["C", "2a", 0.3731, 0.8256, 0.1249], ["C", "2a", 0.4748, 0.3149, 0.7993], ["C", "2a", 0.4767, 0.6845, 0.8098], ["H", "2a", -0.0087, 0.6761, 0.3089], ["H", "2a", 0.0694, 0.3171, 0.3215], ["H", "2a", 0.1423, 0.414, 0.8564], ["H", "2a", 0.1349, 0.6803, 0.8237], ["H", "2a", 0.182, 0.6446, 0.0694], ["H", "2a", 0.2352, 0.6226, 0.4508], ["H", "2a", 0.3139, 0.2644, 0.4632], ["H", "2a", 0.3096, 0.1704, 0.7079], ["H", "2a", 0.3503, 0.5175, 0.1271], ["H", "2a", 0.3975, 0.9172, 0.5267], ["H", "2a", 0.4135, 0.821, 0.7787], ["O", "2a", 0.2724, 0.5098, 0.6935], ["N", "2a", 0.0557, 0.0405, 0.9461], ["N", "2a", 0.2996, 0.6503, 0.0972], ["N", "2a", 0.3911, 0.1963, 0.1211], ["N", "2a", 0.4105, 0.5044, 0.7725], ["N", "2a", 0.4133, 0.1457, 0.7613]], "relaxed_in": "r²SCAN+rVV10", "before_relaxation": {"source": "a measured one from the Crystallography Open Database", "space_group": "P2_1", "cell": {"a": 8.384, "b": 6.638, "c": 10.58, "beta": 93.35}, "sites": [["C", "2a", 0.0192, 0, 0.3079], ["C", "2a", 0.0716, 0.819, 0.3574], ["C", "2a", 0.1061, 0.1703, 0.3366], ["C", "2a", 0.1279, 0.5088, 0.7779], ["C", "2a", 0.1761, 0.0166, 0.0117], ["C", "2a", 0.2083, 0.8058, 0.4324], ["C", "2a", 0.2455, 0.1554, 0.4153], ["C", "2a", 0.2962, 0.9744, 0.4599], ["C", "2a", 0.3218, 0.0017, 0.0876], ["C", "2a", 0.3763, 0.8147, 0.126], ["C", "2a", 0.4705, 0.3037, 0.7993], ["C", "2a", 0.4706, 0.669, 0.8155], ["H", "2a", 0.0124, 0.703, 0.3391], ["H", "2a", 0.0727, 0.2945, 0.3041], ["H", "2a", 0.1299, 0.3967, 0.8368], ["H", "2a", 0.1303, 0.6332, 0.8261], ["H", "2a", 0.193, 0.6338, 0.077], ["H", "2a", 0.2419, 0.6818, 0.465], ["H", "2a", 0.3037, 0.2708, 0.4371], ["H", "2a", 0.317, 0.1528, 0.713], ["H", "2a", 0.353, 0.5208, 0.128], ["H", "2a", 0.3912, 0.9649, 0.5094], ["H", "2a", 0.413, 0.7838, 0.79], ["O", "2a", 0.2646, 0.4987, 0.6998], ["N", "2a", 0.0594, 0.0238, 0.9509], ["N", "2a", 0.3016, 0.6401, 0.1019], ["N", "2a", 0.3977, 0.1817, 0.1179], ["N", "2a", 0.4043, 0.4914, 0.777], ["N", "2a", 0.4127, 0.1356, 0.7613]]}}, "measured": ["Measured at an unlisted temperature: a = 8.384 Å, b = 6.638 Å, c = 10.580 Å and β = 93.35° (Booth et al., Journal of the Chemical Society, Perkin Transactions 1, 1999; COD 7213036). The relaxed volume is 6.2% smaller. In the measured cell, the relaxed fractional coordinates put every atom but H within 0.27 Å of its measured place, and every H within 0.45 Å. A measured place of H is often rough, above all where it was found with X-rays, which hardly see H and put it too near the atom that it is bonded to."], "notes_on_the_results": {"notes": ["DFT reaches this structure both by itself and after a learned potential has taken the relaxation's first steps. No distortion of lower symmetry was looked for, except any that an order of spins or orbitals brings, so the crystal may be unstable against one.", "Its volume ends 6% smaller than in the measured structure from which it began. The calculation leaves out thermal and zero-point expansion.", "The strongest bonds, judged by their lengths, form separate C₁₂H₁₁ON₅ groups, and the shortest contact between those is H–N at 2.10 Å. Between atoms other than H it is N–N at 3.07 Å.", "No moments survive from a start with parallel spins.", "The band gap is indirect, from a point near k = (0.5, 0.38, −0.5) to a point near k = (0.04, 0.29, −0.39). The least direct gap lies at a point near k = (0.5, 0.38, −0.5). Here k is in the reciprocal axes of the conventional cell."]}, "run_times": {"relaxation_and_ground_state": ["The learned potential PET-MAD, first guess at the structure, which DFT may not use (58 atoms): 56 s on 4 vCPUs (AMD EPYC).", "r²SCAN+rVV10 single point, 2 runs (58 atoms, 18 k-points, spin-polarised): 19 to 24 s each on 16 vCPUs (Intel Xeon).", "r²SCAN+rVV10 relaxation, 5 runs (58 atoms): from 18 s (24 k-points, 3 steps) to 66 s (18 k-points, 15 steps) on 16 vCPUs, summing to 2.6 min.", "r²SCAN+rVV10 single point with band energies, 2 runs (58 atoms, 24 k-points): 37 s (bands at 45 k-points) and 42 s (bands at 55 k-points) on 16 vCPUs (Intel Xeon).", "Together these used 78 vCPU-minutes."]}}